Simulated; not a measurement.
{"material": "amorphous ZrO₂", "defect": "As in place of Zr", "method": "These results are calculated by density functional theory, in the hybrid HSE06 unless a key names another functional. The film is modelled by 6 periodic cells, with no surface, which were chosen from 12 for a low energy and a wide gap. First the learned potential PET-MAD-S 1.6 quenched them from the melt at about 70 K/ps, with springs to keep hot anions from pairing. r²SCAN then aged each by keeping whichever of over 100 local disturbances lowered it, and r²SCAN+rVV10 relaxed it to zero stress. Plain r²SCAN then relaxed its atoms once more. Each site is a random Zr atom of a cell. The film only relaxes about the defect, and isn't melted or annealed with it, so an impurity that was there during growth may be bonded otherwise. Our plane-wave PAW DFT code relaxed each charge at fixed volume and spin, first in r²SCAN (500 eV) from distorted starts and from the neighbouring charges' structures, and then in HSE06 (450 eV) from the best of those, at Γ. Spin–orbit coupling and zero-point motion are left out. Charged cells have Kumagai and Oba's correction, and vertical levels that of Gake et al., both in our own code, with the film's dielectric constants from perturbation theory in r²SCAN, at Γ in one to three of its cells.", "known_error": "In our tests, mostly on vacancies, H and main-group guests in oxides and nitrides, a site's thermodynamic level in HSE06 moved by 0.05 eV in VASP at the same structures (root mean square), by 0.2 in a cell four times as large, and by 0.2 with 60% more starts, which moved a mean of six sites by 0.1. Most hardly moved, and a few by 1 eV or more. Those starts moved HSE06's vertical levels by 0.4 eV, and formation energies in both HSE06 and r²SCAN by 0.2, apart from two sites in Si₃N₄. Where we compared them, HSE06's gaps of such cells lay from about 1.5 eV under measured ones (SiO₂ and AlN) to about 1 over (Nb₂O₅), so whether a level near an edge is in a real film's gap isn't settled.", "check_against_measurements": "In HSE06, eleven vertical levels in amorphous oxides were 0.9 eV from measured absorption, photoemission and detrapping energies (root mean square), which misses our bar of 0.6, though an absorption also has the attraction that these leave out. The error in a change was 1.2 eV, against 2.1 for predicting none. HSE06's thermodynamic levels in two silicate glasses failed against redox potentials in melts: under 80% of pairs were in order, and changes were worse than predicting none. A melt compensates each charge and these cells don't, and the errors follow the defect's charge, by about 1 eV for each unit.", "definitions": "A level is the Fermi level at which two relaxed charges are equal in energy, whatever barrier lies between them. A vertical level keeps the atoms of its first charge, and has no attraction between electron and hole. Each method's edges are its own highest filled and lowest empty levels of the same cell with nothing added. They can be tail states, and they and the film's own traps can lie on the miscoordinated atoms that a fast quench leaves. U is the level at which a charge gains an electron less that at which it loses one. It is given only at sites where every carrier is on or beside the defect, and the spin on the As changes in both steps with no bond between anions made or broken, so its mean needn't be the difference of the mean levels. A carrier counts as spread if under about half of it lies in a sphere of 15 atoms' volume. So small a cell can't hold a shallow, hydrogen-like state. A state with no unpaired electron is spin-restricted. Each method has its own state of each charge, which is the lowest that it found, except that one with a spread carrier has to be 0.7 eV lower to count, and one with a carrier trapped elsewhere 0.5 eV. Charges that weren't tried can be lower, as the film itself can trap further carriers. A bond is any contact within 0.45 Å of the covalent radii's sum that no third atom bridges at over 80°. Formation energies have the Fermi level at the method's own valence edge, and exchange atoms with black As and ω-Zr. They leave out what the glass itself gained, where undoing the defect shows a gain. If the As held all the change, its formal valence would be the charge plus 4. An atom's spin or share is that in its Voronoi cell.", "charges_tried": ["+1", "0", "−1"], "site": "5 of 6", "place_angstrom": [11.11, 0.8, 8.26], "bonds_of_the_Zr_that_was_there_in_r2scan": "O at 2.05, O at 2.05, O at 2.14, O at 2.16, O at 2.19, O at 2.28, O at 2.36 Å", "the_host_cells_atoms_by_number_of_bonds_in_r2scan": {"O": {"2": 2, "3": 42, "4": 27, "5": 1}, "Zr": {"5": 1, "6": 13, "7": 16, "8": 6}}, "structure_before_relaxing_made_from_the_r2scan_host": {"lattice_angstrom": [[11.204, 0.225, 0.148], [0.222, 10.818, -0.21], [0.147, -0.21, 11.094]], "positions_angstrom": {"O1": [10.89, 10.2, 6.5], "O2": [0.36, 4.47, 8.98], "O3": [2.7, 1.7, 4.26], "O4": [1.97, 10.28, 7.81], "O5": [10.08, 2.82, 10.54], "O6": [5.48, 2.83, 4.78], "O7": [5.04, 0.45, 3.21], "O8": [6.17, 8.89, 4.09], "O9": [1.92, 9.09, 10.5], "O10": [4.14, 3.15, 9.76], "O11": [0.84, 1.11, 2.37], "O12": [7.77, 1.85, 2.73], "O13": [2.63, 1.55, 0.39], "O14": [1.19, 3.8, 0.32], "O15": [4.67, 7.08, 9.78], "O16": [3.24, 2.9, 6.46], "O17": [1.28, 7.68, 4.29], "O18": [2.52, 5.21, 7.84], "O19": [7.47, 0.06, 6.06], "O20": [2.7, 5.44, 1.47], "O21": [10.28, 1.81, 4.56], "O22": [6.87, 7.38, 0.7], "O23": [0.3, 4.13, 6.04], "O24": [10.19, 2.56, 7.76], "O25": [10.8, 9.93, 1.43], "O26": [4.38, 7.54, 1.71], "O27": [7.12, 6.85, 3.22], "O28": [11.03, 7.25, 10.78], "O29": [4.79, 0.23, 5.97], "O30": [9.69, 4.94, 4.52], "O31": [9.7, 10.87, 9.05], "O32": [9.7, 5.46, 0.85], "O33": [10.07, 2.91, 2.05], "O34": [9.14, 7.84, 1.9], "O35": [2.51, 10.11, 5.38], "O36": [2.15, 5.13, 4.26], "O37": [9.0, 8.88, 10.55], "O38": [9.23, 0.97, 0.76], "O39": [6.36, 2.26, 7.9], "O40": [8.51, 8.19, 6.68], "O41": [6.8, 10.05, 9.03], "O42": [8.43, 10.26, 3.4], "O43": [9.81, 7.74, 4.38], "O44": [4.18, 0.34, 8.48], "O45": [7.2, 5.64, 5.64], "O46": [0.42, 6.78, 6.59], "O47": [3.89, 7.79, 4.62], "O48": [4.35, 9.53, 10.66], "O49": [1.83, 1.82, 8.64], "O50": [10.95, 10.18, 3.94], "O51": [1.6, 7.66, 1.62], "O52": [2.91, 10.03, 2.82], "O53": [8.48, 4.42, 7.31], "O54": [7.82, 2.66, 5.45], "O55": [4.72, 5.53, 3.45], "O56": [4.66, 5.13, 5.95], "O57": [5.74, 7.42, 6.9], "O58": [7.32, 7.23, 9.29], "O59": [0.99, 1.46, 6.32], "O60": [2.79, 7.69, 7.61], "O61": [0.53, 0.34, 10.2], "O62": [7.14, 1.96, 10.75], "O63": [0.31, 8.46, 8.47], "O64": [6.81, 9.99, 0.74], "O65": [9.6, 6.25, 8.82], "O66": [7.54, 4.67, 2.09], "O67": [2.15, 6.25, 10.26], "O68": [5.98, 4.94, 8.21], "O69": [3.77, 3.03, 2.38], "O70": [11.19, 6.23, 2.79], "O71": [7.97, 4.44, 10.28], "O72": [5.27, 4.54, 0.44], "Zr73": [6.42, 3.89, 6.37], "Zr74": [3.07, 7.94, 0.08], "Zr75": [6.74, 1.24, 4.27], "Zr76": [5.82, 5.89, 1.76], "Zr77": [6.13, 8.51, 10.31], "Zr78": [9.62, 4.12, 9.04], "Zr79": [8.42, 3.24, 0.89], "Zr80": [3.2, 1.03, 2.34], "Zr81": [0.26, 2.06, 0.53], "Zr82": [7.96, 0.06, 10.62], "Zr83": [11.08, 8.49, 2.81], "Zr84": [0.84, 6.49, 8.65], "Zr85": [8.92, 6.85, 10.73], "Zr86": [10.99, 9.47, 10.43], "Zr87": [6.07, 3.49, 9.68], "Zr88": [9.68, 0.8, 2.75], "Zr89": [4.27, 6.28, 7.85], "Zr90": [3.67, 3.69, 4.51], "Zr91": [6.09, 0.3, 7.6], "Zr92": [0.67, 5.75, 0.69], "Zr93": [7.34, 8.83, 2.36], "Zr94": [0.93, 0.61, 4.47], "Zr95": [1.55, 3.49, 7.53], "Zr96": [9.26, 9.5, 5.44], "Zr97": [7.84, 6.55, 7.5], "Zr98": [3.29, 3.73, 0.51], "Zr99": [2.96, 0.88, 6.88], "Zr100": [2.69, -0.08, 9.9], "Zr101": [9.7, 3.31, 5.79], "Zr102": [1.42, 8.63, 6.53], "Zr103": [9.01, 5.92, 2.86], "Zr104": [5.75, 6.85, 4.9], "Zr105": [2.85, 6.77, 3.14], "Zr106": [4.32, 9.78, 4.24], "Zr107": [0.25, 5.83, 4.84], "As108": [11.11, 0.8, 8.26]}}, "gap_in_hse06_ev": 5.26, "gap_in_r2scan_ev": 4.09, "levels": [{"charges": "+1/0", "above_valence_edge_in_hse06_ev": 3.05, "below_conduction_edge_in_hse06_ev": 2.21, "above_valence_edge_in_r2scan_ev": 2.12}, {"charges": "0/−1", "above_valence_edge_in_hse06_ev": 1.47, "below_conduction_edge_in_hse06_ev": 3.79, "above_valence_edge_in_r2scan_ev": 0.78}, {"charges": "+1/−1", "above_valence_edge_in_hse06_ev": 2.26, "below_conduction_edge_in_hse06_ev": 3.0, "above_valence_edge_in_r2scan_ev": 1.45}], "vertical_levels": [{"from_charge": "+1", "to_charge": "0", "above_valence_edge_in_hse06_ev": 5.0, "below_conduction_edge_in_hse06_ev": 0.26}, {"from_charge": "0", "to_charge": "+1", "above_valence_edge_in_hse06_ev": 0.76, "below_conduction_edge_in_hse06_ev": 4.5}, {"from_charge": "0", "to_charge": "−1", "above_valence_edge_in_hse06_ev": 3.26, "below_conduction_edge_in_hse06_ev": 2.0}], "u_by_charge_in_hse06_ev": {"0": -1.58}, "states_in_hse06": [{"charge": "+1", "unpaired_electrons": 0, "lowest_of_the_charges_tried_at_fermi_levels": "below 2.26 eV", "formation_energy_in_r2scan_ev": 6.85, "correction_included_in_hse06_ev": -0.03, "bonds_of_the_added_As": "O at 1.74, O at 1.75, O at 1.77, O at 1.81, O at 1.94 Å", "unpaired_electrons_tried_in_either_method": [0], "starts": {"HSE06": 1, "r²SCAN": 8}, "largest_force_ev_per_angstrom": 0.025, "relaxed_positions_of_atoms_that_moved_over_0.15_angstrom": {"O1": [10.69, 10.33, 6.46], "O4": [1.49, 10.47, 7.89], "O9": [2.0, 9.04, 10.33], "O10": [4.13, 3.44, 9.75], "O13": [2.95, 1.59, 0.43], "O24": [10.06, 2.26, 7.78], "O31": [10.14, 10.94, 8.96], "O37": [9.15, 8.98, 10.42], "O44": [4.06, 0.11, 8.44], "O49": [2.14, 1.88, 8.68], "O52": [2.8, 10.13, 2.98], "O59": [0.84, 1.39, 6.43], "O60": [2.95, 7.83, 7.45], "O61": [0.73, 0.41, 10.59], "O72": [5.36, 4.42, 0.54], "Zr81": [0.19, 2.17, 0.63], "Zr84": [0.68, 6.4, 8.69], "Zr86": [11.16, 9.6, 10.39], "Zr96": [9.13, 9.45, 5.37], "As108": [10.91, 0.7, 7.86]}}, {"charge": "0", "unpaired_electrons": 1, "carriers": "on or beside the defect", "formation_energy_in_r2scan_ev": 8.96, "bonds_of_the_added_As": "O at 1.77, O at 1.77, O at 1.77, O at 2.24 Å", "atoms_with_most_spin": [{"atom": "As108", "spin": 0.38}, {"atom": "O31", "spin": 0.14, "from_the_added_atom_angstrom": 1.8, "bonds": "As at 1.77, Zr at 2.21, Zr at 2.33 Å"}, {"atom": "O59", "spin": 0.12, "from_the_added_atom_angstrom": 2.2, "bonds": "Zr at 2.09, Zr at 2.17, As at 2.24, Zr at 2.41 Å"}], "unpaired_electrons_tried_in_either_method": [1], "starts": {"HSE06": 1, "r²SCAN": 11}, "largest_force_ev_per_angstrom": 0.032, "relaxed_positions_of_atoms_that_moved_over_0.15_angstrom": {"O1": [10.7, 10.39, 6.54], "O2": [0.31, 4.32, 8.98], "O10": [4.14, 3.41, 9.74], "O13": [2.78, 1.6, 0.43], "O24": [9.82, 2.28, 7.71], "O49": [2.12, 1.88, 8.69], "O60": [3.04, 7.77, 7.37], "O61": [0.63, 0.38, 10.43], "O72": [5.35, 4.44, 0.52], "Zr84": [0.65, 6.38, 8.66], "Zr102": [1.5, 8.66, 6.68], "As108": [10.7, 0.78, 8.03]}}, {"charge": "−1", "unpaired_electrons": 0, "carriers": "on or beside the defect", "lowest_of_the_charges_tried_at_fermi_levels": "above 2.26 eV", "formation_energy_in_r2scan_ev": 9.74, "correction_included_in_hse06_ev": 0.13, "bonds_of_the_added_As": "O at 1.77, O at 1.78, O at 1.80, Zr at 3.21 Å", "unpaired_electrons_tried_in_either_method": [0, 2], "starts": {"HSE06": 1, "r²SCAN": 18}, "largest_force_ev_per_angstrom": 0.02, "relaxed_positions_of_atoms_that_moved_over_0.15_angstrom": {"O1": [10.42, 10.48, 6.62], "O4": [2.17, 10.23, 7.94], "O10": [4.09, 3.56, 9.71], "O13": [2.84, 1.64, 0.41], "O18": [2.37, 5.26, 7.77], "O19": [7.36, 0.03, 5.96], "O23": [0.17, 4.2, 6.17], "O24": [9.93, 2.34, 7.71], "O31": [8.48, 11.3, 8.42], "O37": [9.15, 9.04, 10.34], "O38": [9.12, 0.85, 0.65], "O41": [6.59, 9.86, 9.13], "O44": [4.3, 0.45, 8.6], "O49": [2.11, 1.88, 8.69], "O59": [1.06, 1.62, 6.27], "O60": [2.98, 7.71, 7.37], "O61": [0.69, 0.36, 10.49], "O62": [6.95, 1.88, 10.83], "O71": [7.93, 4.27, 10.24], "O72": [5.35, 4.43, 0.52], "Zr77": [6.01, 8.35, 10.34], "Zr79": [8.31, 3.11, 0.85], "Zr82": [7.73, -0.03, 10.68], "Zr84": [0.64, 6.39, 8.6], "Zr85": [8.98, 7.0, 10.72], "Zr86": [11.17, 9.57, 10.51], "Zr96": [9.12, 9.5, 5.38], "Zr102": [1.51, 8.73, 6.74], "As108": [9.99, 0.63, 8.3]}}]}